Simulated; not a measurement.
{"formula": "C14H22Cl4N2NiO10", "space_group": "P-1", "property": "orbital make-up of the electronic states", "method": {"name": "r²SCAN+rVV10, with Löwdin's projections of the states", "program": "our DFT code", "known_error": "In our tests on 61 crystals, our DFT code and VASP agreed within 0.05 eV on a centre and 1 point on a share nine times in ten, but another choice of orbitals often changes a share by 10 to 60% of itself, and typically moves a centre by 0.1 eV, or by 0.3 for an early metal's d and 0.7 for a metal's p."}, "notes": ["Our DFT code projects the states on free atoms' orbitals, made orthogonal by Löwdin's method, and our own script averages over energy, so counts and shares are approximate.", "A shell's centre is the mean energy of the middle 80% of its filled states, over all its element's atoms, and its marks are the means around their 10% and 90% points. Its count includes its share of the bonds, so a formally empty shell has one too.", "What a shell has below the lowest energy that is counted, as in the 2s bands of N, O and F, is left out, so its count can be short.", "Energies are from the valence-band top, and states are counted down to −12 eV. A shell may have gaps between its marks, so its centre is a mean and needn't be a level. Weight in a distant band can pull a mark far out, and the centre too.", "The shares of the highest filled and the lowest empty state are means over any states that are degenerate with them. Those within 0.3 eV can differ, since a flatter band nearby can outweigh that state.", "The rest of the states lies in shells that aren't named, such as most elements' outer s, or in no orbital, as between the atoms. Most metals' empty p shells aren't projected on, so their neighbours' counts and shares take in part of that weight.", "The remaining notes are on the crystal's structure and ground state.", "Without a U, the gap in r²SCAN+rVV10 of a compound with moments on an open d shell can be several times too narrow.", "r²SCAN+rVV10 can choose the wrong magnetic order, or give one to a crystal that really has none."], "caution": "The crystal's structure or ground state is in some doubt; see the notes after the results.", "values": {"filled_shells": {"N 2p": {"electrons_per_atom": 2.8, "centre_eV": -4.93, "lower_mark_eV": -8.1, "upper_mark_eV": -1.1}, "H 1s": {"electrons_per_atom": 0.5, "centre_eV": -6.15, "lower_mark_eV": -9.1, "upper_mark_eV": -3.1}, "Ni 3d": {"electrons_per_atom": 8.2, "centre_eV": -1.12, "lower_mark_eV": -4.3, "upper_mark_eV": -0.1}, "C 2p": {"electrons_per_atom": 2.5, "centre_eV": -5.69, "lower_mark_eV": -8.8, "upper_mark_eV": -2.1}, "O 2p": {"electrons_per_atom": 4.8, "centre_eV": -4.11, "lower_mark_eV": -8.0, "upper_mark_eV": -1.2}, "Cl 3p": {"electrons_per_atom": 5.0, "centre_eV": -3.74, "lower_mark_eV": -7.0, "upper_mark_eV": -1.9}}, "shares_within_0.3_eV_of_the_valence_band_top_percent": {"Ni 3d": 72, "O 2p": 21, "N 2p": 2, "C 2p": 2, "H 1s": 1, "the rest": 1}, "shares_within_0.3_eV_of_the_conduction_band_bottom_percent": {"Ni 3d": 62, "C 2p": 20, "O 2p": 7, "N 2p": 3, "Cl 3p": 2, "H 1s": 1, "the rest": 5}, "shares_of_the_highest_filled_state_percent": {"Ni 3d": 79, "O 2p": 16, "N 2p": 3, "C 2p": 1, "H 1s": 1, "the rest": 1}, "shares_of_the_lowest_empty_state_percent": {"Ni 3d": 77, "O 2p": 7, "C 2p": 7, "N 2p": 3, "H 1s": 2, "the rest": 4}, "other_spins_edge_below_the_valence_band_top_eV": 0.22, "other_spins_edge_above_the_conduction_band_bottom_eV": 0.29, "top_and_bottom_have_opposite_spins": false}, "structure": {"cell": {"a": 5.665, "b": 8.355, "c": 11.782, "alpha": 95.61, "beta": 102.07, "gamma": 100.45}, "sites": [["N", "2i", 0.0271, 0.5596, 0.8254], ["H", "2i", 0.0241, 0.6205, 0.3191], ["H", "2i", 0.0793, 0.946, 0.2226], ["H", "2i", 0.1362, 0.2519, 0.2244], ["H", "2i", 0.1083, 0.3787, 0.9276], ["H", "2i", 0.2608, 0.6457, 0.2412], ["H", "2i", 0.2385, 0.4881, 0.3324], ["H", "2i", 0.3099, 0.9059, 0.1731], ["H", "2i", 0.2824, 0.5825, 0.9846], ["H", "2i", 0.3499, 0.4663, 0.8648], ["H", "2i", 0.3392, 0.155, 0.9222], ["H", "2i", 0.4843, 0.1476, 0.048], ["Ni", "1a", 0, 0, 0], ["C", "2i", 0.01, 0.7156, 0.8402], ["C", "2i", 0.1342, 0.5552, 0.2727], ["C", "2i", 0.2029, 0.4934, 0.9061], ["C", "2i", 0.2556, 0.0602, 0.6901], ["C", "2i", 0.3807, 0.0287, 0.5907], ["C", "2i", 0.4199, 0.1458, 0.517], ["C", "2i", 0.4583, 0.8821, 0.5718], ["O", "2i", 0.0273, 0.0164, 0.6673], ["O", "2i", 0.1473, 0.8211, 0.9211], ["O", "2i", 0.139, 0.9206, 0.1499], ["O", "2i", 0.3258, 0.1633, 1.0051], ["O", "2i", 0.3967, 0.1286, 0.7872], ["Cl", "2i", 0.3033, 0.3211, 0.5332], ["Cl", "2i", 0.3983, 0.7342, 0.6609]], "relaxed_in": "r²SCAN+rVV10", "starting_structure": "a measured one from the Crystallography Open Database"}, "ground_state": {"method": "r²SCAN+rVV10", "program": "our DFT code", "energy_above_hull_meV_per_atom": 217, "magnetic_order": "ferromagnetic", "kind_of_order_is_decided_in_this_method": false}, "notes_on_the_results": {"notes": ["The remaining notes are on the crystal's structure and ground state.", "Its volume ends 6% smaller than in the measured structure from which it began. The calculation leaves out thermal and zero-point expansion.", "The magnetic order is undecided, since the lowest states are too close to rank with confidence."]}, "run_times": {"this_property": ["Our DFT code, r²SCAN+rVV10 single point with density of states (53 atoms, 45 k-points, 350-point k-mesh for the density of states, spin-polarised): 3.8 min on 16 vCPUs (AMD EPYC)."]}}